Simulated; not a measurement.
{"material": "amorphous Si₈₂Al₁₈ oxynitride with 67% N", "family": "silicate glasses and oxynitrides", "design": {"base": "Si", "second": "Al", "second_percent": 18, "third": null, "third_percent": 0, "fourth": null, "fourth_percent": 0, "nitrogen": 67}, "nominal_atomic_percent": {"Al": 7.41, "N": 39.44, "O": 19.42, "Si": 33.73}, "method": "One cell of this glass, which learned potentials quenched from the melt and DFT then relaxed. One cell's values scatter about the glass's. Springs kept the hot anions from pairing. So fast a quench leaves more disorder than a real glass has, and the composition may really crystallise or unmix. VASP then calculated the cells in r²SCAN+rVV10 at one k-point, without spin. A learned potential proposes how the ions follow a strain or a field, and directions in which it slides are pinned. That can leave one cell's modulus a fifth too high. The moduli are Voigt's averages, an upper bound. Neighbours are counted within 1.32 times the cation's usual distance to its three nearest anions, and their means are over the cations. The mean bond length averages each kind of bond's median. The formation energy is from the elements' crystals and molecules, with no correction. The electrons' responses are plain r²SCAN's. The spectrum is of independent electrons on a finer mesh, with the empty bands raised by HSE06's shift. Tauc's line is fitted where α is 30,000 to 200,000 per cm, and no gap is given where it ends well below the cells' lowest transitions. The index is at 633 nm, from ε∞ in a finite field, with that spectrum's dispersion.", "check_against_measurements": {"summary": "Against measurements on dense films and bulk glasses of oxides and oxynitrides, this method's mean error, and its root-mean-square error in a change, were: density 1% low and 5% (45 cases); Young's modulus 18% low and 21% (29 cases); index 1% high and 3% (34 cases); dielectric constant κ 3% low and 37% (76 cases); Tauc gap 13% low and 23% (31 cases, and 1 with no value). Over amorphous materials of all sorts, they were 1% high and 2% for 50 bond lengths, and 1% high and 13% for 53 coordination numbers. No formation energy or thermal conductivity was compared.", "properties": {"density": {"bar": "met", "least_change_taken_as_resolved": "12%"}, "Young's modulus": {"bar": "missed, with an error in a change of 21% (23% among films), against a bar of 11% and 64% for predicting no change", "least_change_taken_as_resolved": "26%"}, "refractive index": {"bar": "missed, with an error in a change of 4.1% among films, against a bar of 3.5% and 19% for predicting no change", "least_change_taken_as_resolved": "7%"}, "dielectric constant κ": {"bar": "missed, with an error in a change of 37% (45% among films), against a bar of 15% and 90% for predicting no change", "least_change_taken_as_resolved": "45%"}, "Tauc gap": {"bar": "missed, with an error in a change of 23%, against a bar of 9% and 39% for predicting no change", "least_change_taken_as_resolved": "26%"}, "mean bond length": {"bar": "missed, with an error in a change of 2.7% among films, against a bar of 2% and 22% for predicting no change", "least_change_taken_as_resolved": "4%"}, "mean coordination number": {"bar": "missed, with an error in a change of 13% (15% among films), against a bar of 10% and 69% for predicting no change", "least_change_taken_as_resolved": "17%"}}}, "atoms_in_the_cell": {"Al": 7, "N": 39, "O": 20, "Si": 34}, "density_g_per_cm3": 2.919, "youngs_modulus_gpa": 206.641, "mean_coordination": 4.0, "mean_bond_length_angstrom": 1.732, "formation_energy_ev_per_atom": -1.701, "static_dielectric_constant": 7.431, "refractive_index": 1.879, "tauc_gap_ev": 4.811, "bulk_modulus_gpa": 138.299, "shear_modulus_gpa": 82.592, "electronic_dielectric_constant": 3.447, "hse06_gap_between_levels_at_gamma_ev": 4.58, "failures": [], "structure_from_the_learned_potential": {"cubic_cell_side_angstrom": 10.465, "positions_angstrom": {"Al": [[7.693, 3.689, 4.101], [6.25, 8.348, 5.873], [2.514, 3.457, 2.992], [0.769, 1.31, 0.028], [5.112, 10.123, 3.766], [9.602, 3.58, 9.239], [1.953, 3.8, 8.519]], "N": [[9.101, 3.98, 2.937], [10.357, 1.776, 1.598], [1.39, 4.894, 2.907], [4.451, 5.758, 2.628], [3.52, 6.29, 5.908], [1.354, 7.044, 7.307], [5.932, 5.759, 4.449], [3.343, 5.246, 8.375], [2.72, 8.818, 5.816], [0.184, 8.342, 4.717], [5.983, 9.405, 7.424], [3.54, 2.882, 9.06], [4.393, 10.392, 2.119], [1.468, 10.14, 2.747], [5.504, 1.941, 0.366], [3.683, 3.803, 4.377], [7.997, 9.001, 5.831], [8.022, 2.214, 5.152], [5.091, 8.215, 4.295], [8.462, 0.72, 7.608], [0.552, 7.351, 2.013], [9.139, 6.291, 7.516], [2.547, 1.142, 0.545], [8.932, 8.665, 0.765], [10.379, 0.015, 9.417], [3.492, 3.569, 1.383], [9.488, 0.231, 3.929], [8.291, 3.201, 0.117], [3.74, 7.908, 8.725], [10.461, 7.501, 9.716], [2.084, 3.638, 6.59], [2.528, 7.541, 3.407], [5.953, 4.837, 0.63], [2.94, 6.268, 0.69], [0.978, 2.521, 4.018], [6.531, 7.366, 1.796], [8.885, 3.555, 7.556], [0.045, 1.688, 6.674], [6.474, 6.809, 6.976]], "O": [[7.835, 1.821, 2.459], [6.915, 10.086, 1.305], [8.709, 5.983, 0.939], [2.624, 8.932, 0.62], [6.12, 3.729, 8.815], [0.464, 4.965, 8.946], [5.045, 4.289, 6.639], [7.118, 6.711, 9.567], [5.061, 9.873, 9.982], [2.251, 0.979, 5.701], [3.569, 10.452, 7.781], [10.182, 4.744, 5.286], [0.668, 2.669, 9.374], [4.604, 0.239, 5.288], [8.329, 8.683, 8.482], [7.692, 4.772, 5.672], [0.28, 9.474, 7.077], [6.157, 3.442, 3.319], [6.768, 0.035, 3.902], [8.3, 8.404, 3.292]], "Si": [[5.52, 0.286, 0.841], [5.031, 4.498, 3.661], [3.1, 7.674, 10.271], [5.6, 6.908, 3.199], [4.25, 5.067, 1.109], [9.586, 9.023, 9.707], [8.939, 2.753, 1.69], [3.465, 7.64, 4.811], [1.081, 8.384, 6.21], [9.102, 9.111, 4.546], [9.111, 4.86, 6.535], [7.714, 7.047, 8.112], [4.572, 4.036, 8.366], [0.168, 6.477, 8.381], [3.36, 4.511, 5.862], [7.077, 6.161, 0.64], [3.057, 6.699, 7.564], [2.784, 10.299, 1.575], [6.217, 5.458, 6.059], [0.094, 4.173, 3.745], [4.658, 9.458, 8.478], [7.624, 9.787, 7.296], [7.639, 8.751, 1.839], [3.334, 10.401, 6.172], [9.821, 7.196, 0.856], [0.335, 1.002, 3.078], [7.97, 1.066, 3.899], [1.09, 8.483, 3.238], [1.357, 2.295, 5.779], [1.951, 6.355, 2.269], [6.545, 3.295, 10.376], [8.81, 2.107, 6.635], [10.204, 0.394, 7.736], [3.737, 2.337, 0.19]]}}, "structure_relaxed_by_dft": {"cubic_cell_side_angstrom": 10.457, "positions_angstrom": {"Al": [[7.697, 3.685, 4.086], [6.251, 8.32, 5.877], [2.515, 3.443, 2.994], [0.771, 1.315, 0.029], [5.112, 10.111, 3.767], [9.6, 3.592, 9.225], [1.952, 3.798, 8.513]], "N": [[9.104, 3.981, 2.928], [10.356, 1.777, 1.599], [1.399, 4.889, 2.898], [4.453, 5.754, 2.615], [3.502, 6.277, 5.899], [1.355, 7.043, 7.3], [5.9, 5.752, 4.464], [3.359, 5.242, 8.363], [2.726, 8.813, 5.82], [0.19, 8.343, 4.719], [5.971, 9.387, 7.418], [3.535, 2.879, 9.056], [4.393, 10.376, 2.121], [1.469, 10.135, 2.746], [5.502, 1.936, 0.36], [3.686, 3.786, 4.376], [7.991, 8.995, 5.834], [8.002, 2.212, 5.146], [5.095, 8.206, 4.304], [8.442, 0.728, 7.611], [0.556, 7.34, 2.016], [9.137, 6.299, 7.501], [2.546, 1.128, 0.534], [8.932, 8.669, 0.781], [10.369, 0.026, 9.416], [3.491, 3.553, 1.391], [9.479, 0.23, 3.917], [8.29, 3.199, 0.112], [3.733, 7.91, 8.709], [10.438, 7.498, 9.713], [2.084, 3.623, 6.586], [2.533, 7.536, 3.405], [5.941, 4.832, 0.618], [2.94, 6.261, 0.687], [0.98, 2.522, 4.015], [6.522, 7.361, 1.799], [8.865, 3.569, 7.55], [0.026, 1.691, 6.664], [6.469, 6.789, 6.979]], "O": [[7.838, 1.825, 2.458], [6.914, 10.077, 1.295], [8.699, 5.978, 0.944], [2.612, 8.921, 0.626], [6.119, 3.712, 8.805], [0.469, 4.969, 8.936], [5.045, 4.279, 6.633], [7.118, 6.716, 9.566], [5.047, 9.86, 9.979], [2.227, 0.965, 5.697], [3.571, 0.008, 7.776], [10.189, 4.742, 5.28], [0.673, 2.676, 9.368], [4.595, 0.263, 5.272], [8.323, 8.686, 8.486], [7.701, 4.78, 5.642], [0.275, 9.471, 7.079], [6.168, 3.457, 3.294], [6.77, 0.017, 3.882], [8.3, 8.376, 3.298]], "Si": [[5.516, 0.284, 0.84], [5.024, 4.489, 3.652], [3.096, 7.671, 10.261], [5.599, 6.894, 3.203], [4.239, 5.057, 1.099], [9.574, 9.026, 9.712], [8.939, 2.754, 1.684], [3.465, 7.629, 4.811], [1.083, 8.384, 6.21], [9.096, 9.104, 4.548], [9.111, 4.866, 6.523], [7.711, 7.047, 8.109], [4.572, 4.022, 8.359], [0.168, 6.484, 8.373], [3.351, 4.502, 5.854], [7.062, 6.156, 0.642], [3.059, 6.694, 7.555], [2.785, 10.288, 1.573], [6.22, 5.44, 6.061], [0.103, 4.178, 3.734], [4.648, 9.451, 8.473], [7.608, 9.789, 7.294], [7.633, 8.744, 1.847], [3.332, 10.4, 6.165], [9.81, 7.192, 0.866], [0.337, 1.003, 3.079], [7.962, 1.06, 3.894], [1.095, 8.476, 3.237], [1.346, 2.292, 5.781], [1.964, 6.351, 2.263], [6.542, 3.288, 10.371], [8.784, 2.116, 6.636], [10.189, 0.398, 7.736], [3.73, 2.329, 0.19]]}}, "run_times": ["melt and quench on the learned potential PET-MAD-S 1.6, 6 runs (97 to 102 atoms): 3,140 to 3,469 s each on 4 vCPUs (Intel Xeon).", "r²SCAN+rVV10 relaxation in VASP, 6 runs (97 to 102 atoms): 178 to 287 s each on 16 vCPUs (AMD EPYC, Intel Xeon).", "r²SCAN response to a field in VASP, 4 runs (97 to 102 atoms): 365 to 774 s each on 16 vCPUs (AMD EPYC, Intel Xeon).", "r²SCAN+rVV10 force constants in VASP, 4 runs (97 to 102 atoms): 355 to 738 s each on 16 vCPUs (AMD EPYC, Intel Xeon).", "r²SCAN+rVV10 elastic constants in VASP, 6 runs (97 to 102 atoms): 526 to 906 s each on 16 vCPUs (AMD EPYC, Intel Xeon).", "HSE06 levels in VASP, 4 runs (97 to 102 atoms): 110 to 133 s each on 16 vCPUs (AMD EPYC).", "r²SCAN optical spectrum in VASP, 4 runs (97 to 102 atoms): 309 to 697 s each on 16 vCPUs (AMD EPYC, Intel Xeon)."]}